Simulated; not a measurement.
{"formula": "ZnScGaO4", "space_group": "R3m", "property": "relaxed structure and formation energy", "method": {"name": "r²SCAN", "program": "dft", "known_error": "On oxides and halides in our tests, it missed measured formation enthalpies by 0.07 eV per atom and volumes by 1% on average. Its competing phases and elements may have used any of our builds. Put on one zero, their energies agreed within 0.13 meV per atom in nine of ten, but about one magnetic run in fifty ended in another state."}, "notes": ["A learned potential took the relaxation's first steps, and DFT finished it. No distortion of lower symmetry was looked for, except any that an order of spins or orbitals brings, so the crystal may be unstable against one.", "The hull is built from a list of measured and predicted phases of these elements, in the same method. Most of those were relaxed by a learned potential and then loosely by DFT, which in a few left the potential's cell as it was.", "In our tests the cohesive energies of 22 transition metals missed by 0.4 eV per atom on average, and a compound carries its elements' errors in proportion.", "A label such as O1 counts that element's sites, in the structure's order.", "Our list of phases has no other structure of this formula, so none was compared.", "The gap in r²SCAN is typically 20 to 30% too narrow, by our tests."], "values": {"formation_energy_eV_per_atom": -2.581, "energy_above_hull_meV_per_atom": 36, "cohesive_energy_eV_per_atom": 5.4, "band_gap_eV": 2.94, "gap_is_direct": true, "least_direct_gap_eV": 2.94, "density_g_per_cm3": 5.14, "volume_Å3_per_atom": 11.26, "magnetic_order": "none", "dimensions_of_bonding": 3, "is_polar": true, "nearest_neighbours_Å": {"Ga–O": 1.89, "Zn–O": 1.96, "Sc–O": 2.13}, "neighbours": {"Zn": "5 O (1 at 1.96, 3 at 1.99 and 1 at 2.60 Å)", "Sc": "6 O (3 at 2.13 and 3 at 2.14 Å) [ScO₆ octahedron, angles 80 to 100°]", "Ga": "5 O (3 at 1.89, 1 at 1.96 and 1 at 1.97 Å) [GaO₅ trigonal bipyramid]", "O1": "3 Ga at 1.89 Å and 1 Zn at 2.60 Å", "O2": "1 Ga at 1.97 Å and 3 Zn at 1.99 Å", "O3": "1 Ga at 1.96 Å and 3 Sc at 2.13 Å", "O4": "1 Zn at 1.96 Å and 3 Sc at 2.14 Å"}, "shortest_distances_of_other_pairs_Å": {"Zn–Ga": 3.2, "Zn–Zn": 3.27, "Sc–Sc": 3.27, "Ga–Ga": 3.27, "Sc–Ga": 3.5, "Zn–Sc": 3.52}, "lowest_mixture_of_other_formulas": [{"formula": "ZnGa2O4", "space_group": "Fd-3m", "share_of_atoms": 0.5, "formation_energy_eV_per_atom": -2.012, "structure_is_from": "the Materials Project"}, {"formula": "Sc2O3", "space_group": "Ia-3", "share_of_atoms": 0.357, "formation_energy_eV_per_atom": -3.857, "structure_is_from": "the Materials Project"}, {"formula": "ZnO", "space_group": "P6_3mc", "share_of_atoms": 0.143, "formation_energy_eV_per_atom": -1.636, "structure_is_from": "the Materials Project"}], "energy_above_that_mixture_meV_per_atom": 36}, "structure": {"cell": {"a": 3.271, "c": 25.517}, "sites": [["Zn", "3a", 0, 0, 0], ["Sc", "3a", 0, 0, 0.2169], ["Ga", "3a", 0, 0, 0.4347], ["O", "3a", 0, 0, 0.102], ["O", "3a", 0, 0, 0.3575], ["O", "3a", 0, 0, 0.5113], ["O", "3a", 0, 0, 0.9234]], "relaxed_in": "r²SCAN", "before_relaxation": {"source": "a calculated one, made by putting other elements into a structure from the Materials Project or the Crystallography Open Database and relaxing it with the learned potential PET-OMat", "space_group": "R3m", "cell": {"a": 3.316, "c": 25.812}, "sites": [["Zn", "3a", 0, 0, 0], ["Sc", "3a", 0, 0, 0.2172], ["Ga", "3a", 0, 0, 0.4352], ["O", "3a", 0, 0, 0.1027], ["O", "3a", 0, 0, 0.3576], ["O", "3a", 0, 0, 0.5122], ["O", "3a", 0, 0, 0.9232]]}}, "notes_on_the_results": {"notes": ["Through its 5 O, Zn shares edges with 3 Ga, and corners with 6 Zn (Zn–O–Zn 111°) and 3 Sc. Through its 6 O, Sc shares edges with 6 Sc, and corners with 3 Zn and 3 Ga. Through its 5 O, Ga shares edges with 3 Zn, and corners with 3 Sc and 6 Ga (Ga–O–Ga 120°).", "The formation energy is relative to hcp Zn, hcp Sc (ferromagnetic in r²SCAN, unlike the real metal; the moments lower that metal by about 40 meV per Sc atom), α-Ga and O₂ molecules.", "No moments survive from a start with parallel spins.", "The band gap is direct, at Γ. The valence bands are as high at the zone-boundary point k = (0, 0, 1.5), to within 0.01 eV. Here k is in the reciprocal axes of the conventional cell."]}, "run_times": {"relaxation_and_ground_state": ["r²SCAN single point, 2 runs (7 atoms): 8 s (121 k-points, spin-polarised) and 11 s (578 k-points) on 4 vCPUs (Intel Xeon).", "r²SCAN relaxation (7 atoms, 121 k-points, 5 steps): 7 s on 4 vCPUs (Intel Xeon 6975P-C).", "r²SCAN single point with band energies, 2 runs (7 atoms, 121 k-points): 7 s (bands at 7 k-points) and 9 s (bands at 88 k-points) on 4 vCPUs (AMD EPYC).", "Together these used 2.8 vCPU-minutes."]}}